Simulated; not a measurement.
{"series": "infrared bands: dissociative adsorption, as the reaction changes (crystal: Si; face: (001)-2×1; cover of the other sites: none; at the two atoms of one dimer (bare Si and bare Sn))", "what_changes": "the reaction", "about": "These values are gathered from the members' own records, and the series may have further members that aren't given here. A pair of members is compared in the methods that have both. The methods disagree on it if two put it in opposite orders, each by more than any stated margin, and it's otherwise too close to tell if one is within that margin. Signs are counted likewise. A percentage is null where the mean size is within the margin. Agreement between methods doesn't show that they're right.", "quantities": [{"quantity": "the harmonic wavenumber of the mean M–H stretch of MH₂, after the step, in cm⁻¹", "methods_and_checks": ["Plane-wave PAW DFT on slabs in VASP 6.6.1, with each method's force constants at its own minimum, for the atoms around the named group alone. In the quantity's name, M stands for an added group's central atom, A for one of the face's own atoms other than C, N, O or a chalcogen, and Hal for a halogen. A mean is over r²SCAN+rVV10's modes of that motion, by our code's assignment, whatever their phase or intensity, so neither it nor a highest mode need be where a member's band peaks. The other methods' modes are matched to those. Anharmonicity, which these values lack, lowers a stretch of H by about 4%, or more if it's hydrogen-bonded. Against 31 measured bands of groups on semiconductors, r²SCAN+rVV10's wavenumbers (with anharmonicity for stretches of H, and otherwise harmonic) are a median 0.6% off, or 12 cm⁻¹, with 12 too high. 30 are within 6%, and the worst is 7% off. Of 23 differences of 20 cm⁻¹ or more between like bands, 23 have the right sign, and their median error is 30%. That passed our marks, which were a median of 2.5%, nine in ten within 6%, four signs in five, and differences to 50%."], "members": [{"member": "AsH₃(g) → AsH₂* + H*", "note": "Here it's the mean As–H stretch of AsH₂ on Si. Its own record lists a doubt.", "r²SCAN+rVV10": 2112.0, "rev-vdW-DF2": 2014.0, "PBEsol": 2009.0}, {"member": "BH₃(g) → BH₂* + H*", "note": "Here it's the mean B–H stretch of BH₂ on Si and Sn.", "r²SCAN+rVV10": 2540.0, "rev-vdW-DF2": 2485.0, "PBEsol": 2484.0}], "agreement": {"margin": 10.0, "all methods": {"on_each_member's_sign": {"agree": 2, "disagree": 0}, "on_each_pair's_order": {"agree": 1, "disagree": 0}}, "rev-vdW-DF2 against r²SCAN+rVV10": {"on_each_member's_sign": {"agree": 2, "disagree": 0}, "on_each_pair's_order": {"agree": 1, "disagree": 0}, "mean_difference": -76.5, "mean_absolute_difference_as_percent_of_the_mean_size": 3.3, "mean_absolute_difference_in_changes_between_members_as_percent_of_their_mean_size": 10.0}, "PBEsol against r²SCAN+rVV10": {"on_each_member's_sign": {"agree": 2, "disagree": 0}, "on_each_pair's_order": {"agree": 1, "disagree": 0}, "mean_difference": -79.5, "mean_absolute_difference_as_percent_of_the_mean_size": 3.4, "mean_absolute_difference_in_changes_between_members_as_percent_of_their_mean_size": 11.0}}}, {"quantity": "the harmonic wavenumber of the mean A–H stretch of AH, after the step, in cm⁻¹", "methods_and_checks": ["Plane-wave PAW DFT on slabs in VASP 6.6.1, with each method's force constants at its own minimum, for the atoms around the named group alone. In the quantity's name, M stands for an added group's central atom, A for one of the face's own atoms other than C, N, O or a chalcogen, and Hal for a halogen. A mean is over r²SCAN+rVV10's modes of that motion, by our code's assignment, whatever their phase or intensity, so neither it nor a highest mode need be where a member's band peaks. The other methods' modes are matched to those. Anharmonicity, which these values lack, lowers a stretch of H by about 4%, or more if it's hydrogen-bonded. Against 31 measured bands of groups on semiconductors, r²SCAN+rVV10's wavenumbers (with anharmonicity for stretches of H, and otherwise harmonic) are a median 0.6% off, or 12 cm⁻¹, with 12 too high. 30 are within 6%, and the worst is 7% off. Of 23 differences of 20 cm⁻¹ or more between like bands, 23 have the right sign, and their median error is 30%. That passed our marks, which were a median of 2.5%, nine in ten within 6%, four signs in five, and differences to 50%."], "members": [{"member": "AsH₃(g) → AsH₂* + H*", "note": "Here it's the mean Sn–H stretch of SnH on three Si. Its own record lists a doubt.", "r²SCAN+rVV10": 1871.0, "rev-vdW-DF2": 1783.0, "PBEsol": 1821.0}, {"member": "BH₃(g) → BH₂* + H*", "note": "Here it's the mean Si–H stretch of SiH on B, two Si and Sn.", "r²SCAN+rVV10": 2078.0, "rev-vdW-DF2": 1990.0, "PBEsol": 1989.0}, {"member": "GeH₄(g) → GeH₃* + H*", "note": "Here it's the mean Sn–H stretch of SnH on three Si. Its own record lists a doubt.", "r²SCAN+rVV10": 1869.0, "rev-vdW-DF2": 1784.0, "PBEsol": 1821.0}, {"member": "SiH₄(g) → SiH₃* + H*", "note": "Here it's the mean Si–H stretch of SiH on two Si and Sn.", "r²SCAN+rVV10": 2161.0, "rev-vdW-DF2": 2080.0, "PBEsol": 2094.0}], "agreement": {"margin": 10.0, "all methods": {"on_each_member's_sign": {"agree": 4, "disagree": 0}, "on_each_pair's_order": {"agree": 5, "disagree": 0, "too_close_to_tell": 1}}, "rev-vdW-DF2 against r²SCAN+rVV10": {"on_each_member's_sign": {"agree": 4, "disagree": 0}, "on_each_pair's_order": {"agree": 5, "disagree": 0, "too_close_to_tell": 1}, "mean_difference": -85.5, "mean_absolute_difference_as_percent_of_the_mean_size": 4.3, "mean_absolute_difference_in_changes_between_members_as_percent_of_their_mean_size": 2.2}, "PBEsol against r²SCAN+rVV10": {"on_each_member's_sign": {"agree": 4, "disagree": 0}, "on_each_pair's_order": {"agree": 5, "disagree": 0, "too_close_to_tell": 1}, "mean_difference": -63.5, "mean_absolute_difference_as_percent_of_the_mean_size": 3.2, "mean_absolute_difference_in_changes_between_members_as_percent_of_their_mean_size": 12.9}}}, {"quantity": "the harmonic wavenumber of the mean scissor of MH₂, after the step, in cm⁻¹", "methods_and_checks": ["Plane-wave PAW DFT on slabs in VASP 6.6.1, with each method's force constants at its own minimum, for the atoms around the named group alone. In the quantity's name, M stands for an added group's central atom, A for one of the face's own atoms other than C, N, O or a chalcogen, and Hal for a halogen. A mean is over r²SCAN+rVV10's modes of that motion, by our code's assignment, whatever their phase or intensity, so neither it nor a highest mode need be where a member's band peaks. The other methods' modes are matched to those. Anharmonicity, which these values lack, lowers a stretch of H by about 4%, or more if it's hydrogen-bonded. Against 31 measured bands of groups on semiconductors, r²SCAN+rVV10's wavenumbers (with anharmonicity for stretches of H, and otherwise harmonic) are a median 0.6% off, or 12 cm⁻¹, with 12 too high. 30 are within 6%, and the worst is 7% off. Of 23 differences of 20 cm⁻¹ or more between like bands, 23 have the right sign, and their median error is 30%. That passed our marks, which were a median of 2.5%, nine in ten within 6%, four signs in five, and differences to 50%."], "members": [{"member": "AsH₃(g) → AsH₂* + H*", "note": "Here it's the mean scissor of AsH₂ on Si. Its own record lists a doubt.", "r²SCAN+rVV10": 967.0, "rev-vdW-DF2": 936.0, "PBEsol": 921.0}, {"member": "BH₃(g) → BH₂* + H*", "note": "Here it's the mean scissor of BH₂ on Si and Sn.", "r²SCAN+rVV10": 1063.0, "rev-vdW-DF2": 1035.0, "PBEsol": 1002.0}], "agreement": {"margin": 10.0, "all methods": {"on_each_member's_sign": {"agree": 2, "disagree": 0}, "on_each_pair's_order": {"agree": 1, "disagree": 0}}, "rev-vdW-DF2 against r²SCAN+rVV10": {"on_each_member's_sign": {"agree": 2, "disagree": 0}, "on_each_pair's_order": {"agree": 1, "disagree": 0}, "mean_difference": -29.5, "mean_absolute_difference_as_percent_of_the_mean_size": 2.9, "mean_absolute_difference_in_changes_between_members_as_percent_of_their_mean_size": 3.1}, "PBEsol against r²SCAN+rVV10": {"on_each_member's_sign": {"agree": 2, "disagree": 0}, "on_each_pair's_order": {"agree": 1, "disagree": 0}, "mean_difference": -53.5, "mean_absolute_difference_as_percent_of_the_mean_size": 5.3, "mean_absolute_difference_in_changes_between_members_as_percent_of_their_mean_size": 15.6}}}, {"quantity": "the harmonic wavenumber of the mean M–H stretch of MH₃, after the step, in cm⁻¹", "methods_and_checks": ["Plane-wave PAW DFT on slabs in VASP 6.6.1, with each method's force constants at its own minimum, for the atoms around the named group alone. In the quantity's name, M stands for an added group's central atom, A for one of the face's own atoms other than C, N, O or a chalcogen, and Hal for a halogen. A mean is over r²SCAN+rVV10's modes of that motion, by our code's assignment, whatever their phase or intensity, so neither it nor a highest mode need be where a member's band peaks. The other methods' modes are matched to those. Anharmonicity, which these values lack, lowers a stretch of H by about 4%, or more if it's hydrogen-bonded. Against 31 measured bands of groups on semiconductors, r²SCAN+rVV10's wavenumbers (with anharmonicity for stretches of H, and otherwise harmonic) are a median 0.6% off, or 12 cm⁻¹, with 12 too high. 30 are within 6%, and the worst is 7% off. Of 23 differences of 20 cm⁻¹ or more between like bands, 23 have the right sign, and their median error is 30%. That passed our marks, which were a median of 2.5%, nine in ten within 6%, four signs in five, and differences to 50%."], "members": [{"member": "GeH₄(g) → GeH₃* + H*", "note": "Here it's the mean Ge–H stretch of GeH₃ on Si. Its own record lists a doubt.", "r²SCAN+rVV10": 2129.0, "rev-vdW-DF2": 2047.0, "PBEsol": 2056.0}, {"member": "SiH₄(g) → SiH₃* + H*", "note": "Here it's the mean Si–H stretch of SiH₃ on Sn.", "r²SCAN+rVV10": 2217.0, "rev-vdW-DF2": 2144.0, "PBEsol": 2153.0}], "agreement": {"margin": 10.0, "all methods": {"on_each_member's_sign": {"agree": 2, "disagree": 0}, "on_each_pair's_order": {"agree": 1, "disagree": 0}}, "rev-vdW-DF2 against r²SCAN+rVV10": {"on_each_member's_sign": {"agree": 2, "disagree": 0}, "on_each_pair's_order": {"agree": 1, "disagree": 0}, "mean_difference": -77.5, "mean_absolute_difference_as_percent_of_the_mean_size": 3.6, "mean_absolute_difference_in_changes_between_members_as_percent_of_their_mean_size": 10.2}, "PBEsol against r²SCAN+rVV10": {"on_each_member's_sign": {"agree": 2, "disagree": 0}, "on_each_pair's_order": {"agree": 1, "disagree": 0}, "mean_difference": -68.5, "mean_absolute_difference_as_percent_of_the_mean_size": 3.2, "mean_absolute_difference_in_changes_between_members_as_percent_of_their_mean_size": 10.2}}}, {"quantity": "the harmonic wavenumber of the mean umbrella of MH₃, after the step, in cm⁻¹", "methods_and_checks": ["Plane-wave PAW DFT on slabs in VASP 6.6.1, with each method's force constants at its own minimum, for the atoms around the named group alone. In the quantity's name, M stands for an added group's central atom, A for one of the face's own atoms other than C, N, O or a chalcogen, and Hal for a halogen. A mean is over r²SCAN+rVV10's modes of that motion, by our code's assignment, whatever their phase or intensity, so neither it nor a highest mode need be where a member's band peaks. The other methods' modes are matched to those. Anharmonicity, which these values lack, lowers a stretch of H by about 4%, or more if it's hydrogen-bonded. Against 31 measured bands of groups on semiconductors, r²SCAN+rVV10's wavenumbers (with anharmonicity for stretches of H, and otherwise harmonic) are a median 0.6% off, or 12 cm⁻¹, with 12 too high. 30 are within 6%, and the worst is 7% off. Of 23 differences of 20 cm⁻¹ or more between like bands, 23 have the right sign, and their median error is 30%. That passed our marks, which were a median of 2.5%, nine in ten within 6%, four signs in five, and differences to 50%."], "members": [{"member": "GeH₄(g) → GeH₃* + H*", "note": "Here it's the mean umbrella of GeH₃ on Si. Its own record lists a doubt.", "r²SCAN+rVV10": 762.0, "rev-vdW-DF2": 736.0, "PBEsol": 724.0}, {"member": "SiH₄(g) → SiH₃* + H*", "note": "Here it's the mean umbrella of SiH₃ on Sn.", "r²SCAN+rVV10": 835.0, "rev-vdW-DF2": 807.0, "PBEsol": 786.0}], "agreement": {"margin": 10.0, "all methods": {"on_each_member's_sign": {"agree": 2, "disagree": 0}, "on_each_pair's_order": {"agree": 1, "disagree": 0}}, "rev-vdW-DF2 against r²SCAN+rVV10": {"on_each_member's_sign": {"agree": 2, "disagree": 0}, "on_each_pair's_order": {"agree": 1, "disagree": 0}, "mean_difference": -27.0, "mean_absolute_difference_as_percent_of_the_mean_size": 3.4, "mean_absolute_difference_in_changes_between_members_as_percent_of_their_mean_size": 2.7}, "PBEsol against r²SCAN+rVV10": {"on_each_member's_sign": {"agree": 2, "disagree": 0}, "on_each_pair's_order": {"agree": 1, "disagree": 0}, "mean_difference": -43.5, "mean_absolute_difference_as_percent_of_the_mean_size": 5.4, "mean_absolute_difference_in_changes_between_members_as_percent_of_their_mean_size": 15.1}}}]}